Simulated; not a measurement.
{"material": "amorphous Ga₀.₈Ti₀.₂O₁.₁₆N₀.₂₉ on SiGe₃", "family": "amorphous insulators on silicon, germanium and other cubic channels", "design": {"channel": "SiGe3", "host": "Ga", "guest": "Ti", "share": 0.2, "nitrogen": 0.2}, "what": "one cell of amorphous Ga₀.₈Ti₀.₂O₁.₁₆N₀.₂₉", "formula": "Ga40Ti10N14O59", "method": "Quenched from the melt with the learned potential PET-MAD, which also gave the vibrations, and relaxed with its cell in r²SCAN (our DFT code). The gap with vibrations is from one snapshot, so its difference from the gap at rest is noisy. A gap is at Γ. It passes over one filled level for every 20 anions, and up to as many empty ones that are spread over fewer than ten atoms. The optical permittivity is from r²SCAN in VASP.", "check_against_measurements": {"summary": "This method failed its check, against internal photoemission from one group on 12 channels and photoemission from seven groups on silicon. Between channels, a change in the insulator's conduction edge over the channel's valence edge was 0.68 eV off (root mean square), where 0.5 was allowed and predicting no change gives 0.70. A change of insulator was 0.69 eV off for electrons, against 0.64, and 0.87 for holes, against 0.92. Without silica, both were about twice as far off as predicting no change. Against internal photoemission, the conduction edges of insulators other than silica lay 0.5 eV too low on silicon, on average, and 0.5 eV too high on germanium. Barriers for holes were 0.7 eV too high on average, and Al₂O₃'s and HfO₂'s on silicon 0.9 to 2.3 eV too high. Nine of the alloy channels weren't compared, SiGe among them. The channel's gap, which the barrier for electrons subtracts, is unchecked, as are the density, the permittivity and the bonds.", "properties": {}}, "caveats": ["By our own rule, a cell is partly crystallised if its cations' strongest Bragg peak is over half a perfect crystal's. Glassy ones have 0.15 to 0.4 of it, and some lie between.", "The hybrid's gaps of these glasses can miss those of real films by about 2 eV either way. Silica's is 9.9 eV against a measured 8.9 (Afanas'ev and Stesmans, 2000)."], "quench_ps": 15.3, "partly_crystallised": false, "density_g_cm3": 4.823, "optical_permittivity_zz": 4.253, "gap_ev": {"r2scan": 2.705, "hse06": 3.657, "dielectric_dependent_pbe0": 4.262, "dielectric_dependent_pbe0_with_vibrations": 4.23}, "cations": {"Ga": {"anions_around": 4.325, "median_bond_angstrom": 1.904}, "Ti": {"anions_around": 5.5, "median_bond_angstrom": 1.957}}, "largest_force_left_ev_angstrom": 0.022, "structure_from_learned_potential": {"lattice_angstrom": [[11.512, 0.0, 0.0], [0.0, 11.512, 0.0], [0.0, 0.0, 11.512]], "sites_fractional": [["Ga", 0.4511, 0.1019, 0.4187], ["Ga", 0.7547, 0.8822, 0.1404], ["O", 0.1514, 0.5427, 0.2313], ["Ga", 0.948, 0.3643, 0.762], ["N", 0.7672, 0.1734, 0.2905], ["O", 0.4204, 0.2437, 0.9094], ["O", 0.5083, 0.0529, 0.9576], ["Ga", 0.0197, 0.0812, 0.8443], ["Ga", 0.6036, 0.7998, 0.7831], ["O", 0.6852, 0.1595, 0.8709], ["Ga", 0.1903, 0.5166, 0.8593], ["O", 0.8422, 0.2775, 0.0936], ["Ga", 0.4545, 0.2811, 0.0638], ["N", 0.2263, 0.2263, 0.6138], ["N", 0.7936, 0.0408, 0.5251], ["N", 0.2275, 0.01, 0.2775], ["Ga", 0.7385, 0.6968, 0.3127], ["Ti", 0.3345, 0.0836, 0.9516], ["N", 0.5248, 0.0485, 0.2743], ["Ga", 0.0224, 0.8585, 0.0473], ["O", 0.2668, 0.3841, 0.8045], ["O", 0.3442, 0.6101, 0.6603], ["O", 0.7404, 0.4617, 0.0296], ["O", 0.5669, 0.0198, 0.6966], ["Ti", 0.3657, 0.7063, 0.775], ["Ga", 0.295, 0.8975, 0.4064], ["O", 0.1867, 0.1294, 0.8984], ["O", 0.3909, 0.4228, 0.1043], ["Ga", 0.4171, 0.5597, 0.5289], ["O", 0.8244, 0.6235, 0.8852], ["O", 0.8936, 0.8357, 0.548], ["Ga", 0.8142, 0.3274, 0.2527], ["Ga", 0.6481, 0.4954, 0.4047], ["O", 0.069, 0.1625, 0.4559], ["O", 0.7819, 0.5908, 0.4301], ["Ga", 0.3987, 0.9537, 0.6686], ["O", 0.6863, 0.4208, 0.2613], ["O", 0.8403, 0.5767, 0.6411], ["Ga", 0.9322, 0.621, 0.763], ["Ga", 0.4356, 0.3873, 0.8224], ["O", 0.1568, 0.8098, 0.1379], ["O", 0.0034, 0.9095, 0.3826], ["O", 0.9761, 0.9737, 0.1502], ["Ga", 0.9143, 0.9781, 0.6292], ["O", 0.6201, 0.6361, 0.7706], ["Ga", 0.6675, 0.5496, 0.8976], ["O", 0.6615, 0.8998, 0.8978], ["Ga", 0.0634, 0.2899, 0.3353], ["O", 0.468, 0.7767, 0.9028], ["O", 0.5896, 0.8546, 0.1282], ["N", 0.0385, 0.618, 0.4611], ["O", 0.8533, 0.834, 0.0256], ["Ti", 0.1337, 0.8168, 0.7925], ["Ga", 0.8467, 0.9234, 0.4119], ["O", 0.2089, 0.6831, 0.8501], ["Ga", 0.0625, 0.266, 0.5839], ["O", 0.19, 0.8076, 0.4822], ["O", 0.9151, 0.1015, 0.9691], ["O", 0.6845, 0.3498, 0.4906], ["Ga", 0.2826, 0.1659, 0.2484], ["Ga", 0.4225, 0.5702, 0.0253], ["Ga", 0.2891, 0.8923, 0.1732], ["O", 0.5149, 0.2757, 0.7194], ["Ga", 0.6376, 0.1347, 0.1962], ["O", 0.699, 0.8099, 0.6505], ["Ga", 0.1872, 0.0745, 0.5572], ["Ga", 0.7272, 0.178, 0.4475], ["O", 0.5846, 0.4071, 0.8922], ["O", 0.158, 0.389, 0.4388], ["O", 0.6054, 0.253, 0.0915], ["O", 0.3412, 0.6571, 0.1285], ["N", 0.3337, 0.5828, 0.3959], ["O", 0.5802, 0.5674, 0.54], ["O", 0.88, 0.0013, 0.7818], ["N", 0.7976, 0.6379, 0.1703], ["O", 0.182, 0.5064, 0.0179], ["N", 0.3927, 0.8304, 0.2898], ["O", 0.7419, 0.0398, 0.0945], ["O", 0.2703, 0.8547, 0.7342], ["O", 0.9507, 0.3813, 0.5934], ["Ti", 0.0435, 0.7696, 0.512], ["Ga", 0.918, 0.5094, 0.4908], ["O", 0.5771, 0.6079, 0.028], ["Ti", 0.729, 0.3185, 0.9641], ["Ga", 0.0658, 0.0124, 0.2803], ["Ga", 0.8714, 0.6686, 0.0315], ["O", 0.029, 0.739, 0.6999], ["O", 0.0775, 0.9906, 0.6493], ["Ti", 0.6667, 0.5503, 0.1559], ["Ti", 0.5158, 0.8963, 0.9939], ["O", 0.9312, 0.3848, 0.348], ["O", 0.5748, 0.157, 0.5073], ["O", 0.0283, 0.6913, 0.0165], ["O", 0.3452, 0.1672, 0.0993], ["O", 0.3437, 0.9371, 0.0276], ["O", 0.0358, 0.5006, 0.7992], ["O", 0.1776, 0.2926, 0.2138], ["O", 0.4692, 0.8083, 0.6871], ["O", 0.3899, 0.5491, 0.871], ["Ga", 0.2315, 0.4261, 0.1503], ["Ga", 0.6969, 0.6464, 0.6214], ["O", 0.4194, 0.3967, 0.5485], ["N", 0.0328, 0.2258, 0.754], ["Ti", 0.5375, 0.1358, 0.8081], ["N", 0.368, 0.2304, 0.3669], ["Ga", 0.6578, 0.9534, 0.5793], ["O", 0.0746, 0.9187, 0.9022], ["Ga", 0.2009, 0.2402, 0.7754], ["Ga", 0.7733, 0.0247, 0.9055], ["Ga", 0.2959, 0.3102, 0.4857], ["Ga", 0.5505, 0.3071, 0.5676], ["N", 0.5808, 0.6208, 0.2918], ["N", 0.7415, 0.8606, 0.3046], ["O", 0.8146, 0.3579, 0.8415], ["O", 0.561, 0.9045, 0.4638], ["O", 0.3746, 0.0638, 0.7882], ["Ga", 0.4158, 0.6639, 0.2836], ["N", 0.3399, 0.0076, 0.5213], ["Ti", 0.8919, 0.1243, 0.129], ["O", 0.0028, 0.1629, 0.2415], ["Ga", 0.1748, 0.5534, 0.3941], ["Ga", 0.164, 0.6498, 0.107], ["Ti", 0.553, 0.8968, 0.3059]]}, "structure_after_r2scan": {"lattice_angstrom": [[11.543, 0.092, 0.04], [0.092, 11.326, 0.245], [0.04, 0.245, 11.615]], "sites_fractional": [["Ga", 0.451, 0.1049, 0.4185], ["Ga", 0.7528, 0.8652, 0.1393], ["O", 0.153, 0.5409, 0.2304], ["Ga", 0.945, 0.3633, 0.7605], ["N", 0.7648, 0.172, 0.2939], ["O", 0.4237, 0.245, 0.9129], ["O", 0.5107, 0.0509, 0.9636], ["Ga", 0.0159, 0.0837, 0.8444], ["Ga", 0.5992, 0.7972, 0.7877], ["O", 0.6917, 0.1507, 0.8784], ["Ga", 0.1833, 0.5191, 0.8566], ["O", 0.8427, 0.2753, 0.0921], ["Ga", 0.4566, 0.2782, 0.066], ["N", 0.2277, 0.2236, 0.6143], ["N", 0.7924, 0.041, 0.5266], ["N", 0.2279, 0.0057, 0.2807], ["Ga", 0.7376, 0.6968, 0.3135], ["Ti", 0.336, 0.0871, 0.9541], ["N", 0.5236, 0.0493, 0.2792], ["Ga", 0.029, 0.8638, 0.0406], ["O", 0.2648, 0.3883, 0.802], ["O", 0.3499, 0.6152, 0.6586], ["O", 0.7464, 0.4674, 0.0316], ["O", 0.5705, 0.0238, 0.7004], ["Ti", 0.3636, 0.7078, 0.7743], ["Ga", 0.2988, 0.8963, 0.4113], ["O", 0.1909, 0.1343, 0.9024], ["O", 0.3894, 0.4202, 0.1049], ["Ga", 0.4168, 0.5598, 0.5291], ["O", 0.8218, 0.6355, 0.8768], ["O", 0.8915, 0.8336, 0.5499], ["Ga", 0.8183, 0.3238, 0.2485], ["Ga", 0.6492, 0.492, 0.4024], ["O", 0.0693, 0.1596, 0.4614], ["O", 0.7849, 0.5828, 0.4213], ["Ga", 0.4024, 0.9627, 0.6718], ["O", 0.6976, 0.4284, 0.2569], ["O", 0.8352, 0.579, 0.6391], ["Ga", 0.9287, 0.6254, 0.7555], ["Ga", 0.4362, 0.3903, 0.8252], ["O", 0.161, 0.8116, 0.1344], ["O", 0.9984, 0.9027, 0.3812], ["O", 0.9813, 0.9667, 0.1492], ["Ga", 0.9111, 0.9737, 0.6313], ["O", 0.6135, 0.6299, 0.773], ["Ga", 0.67, 0.5465, 0.8997], ["O", 0.6552, 0.8912, 0.9011], ["Ga", 0.0607, 0.2813, 0.3337], ["O", 0.4598, 0.7754, 0.9032], ["O", 0.5847, 0.855, 0.1342], ["N", 0.0392, 0.6187, 0.4592], ["O", 0.8536, 0.8575, 0.006], ["Ti", 0.1306, 0.8307, 0.7741], ["Ga", 0.8416, 0.925, 0.4136], ["O", 0.2036, 0.686, 0.8381], ["Ga", 0.0676, 0.2731, 0.5789], ["O", 0.1898, 0.8075, 0.4854], ["O", 0.9168, 0.1002, 0.9705], ["O", 0.6836, 0.3477, 0.4913], ["Ga", 0.2824, 0.1635, 0.2492], ["Ga", 0.4185, 0.5709, 0.0243], ["Ga", 0.292, 0.8897, 0.1777], ["O", 0.5237, 0.2826, 0.7265], ["Ga", 0.6417, 0.1292, 0.2], ["O", 0.6987, 0.809, 0.6577], ["Ga", 0.1875, 0.0719, 0.5588], ["Ga", 0.7253, 0.1806, 0.4483], ["O", 0.5875, 0.4031, 0.9018], ["O", 0.1535, 0.3837, 0.4402], ["O", 0.608, 0.251, 0.0923], ["O", 0.3431, 0.6583, 0.1296], ["N", 0.3322, 0.5773, 0.396], ["O", 0.5808, 0.5696, 0.5374], ["O", 0.8811, 0.0013, 0.782], ["N", 0.7804, 0.6782, 0.152], ["O", 0.1851, 0.5121, 0.0159], ["N", 0.3948, 0.8274, 0.2958], ["O", 0.7447, 0.0345, 0.1037], ["O", 0.2734, 0.8633, 0.7311], ["O", 0.948, 0.3827, 0.5931], ["Ti", 0.0424, 0.7712, 0.5085], ["Ga", 0.9162, 0.5165, 0.4957], ["O", 0.5731, 0.6059, 0.0263], ["Ti", 0.7283, 0.3156, 0.9672], ["Ga", 0.0673, 0.0037, 0.2779], ["Ga", 0.8681, 0.6845, 0.0163], ["O", 0.029, 0.7391, 0.6934], ["O", 0.0782, 0.9769, 0.6483], ["Ti", 0.6682, 0.559, 0.1493], ["Ti", 0.5121, 0.8909, 0.9975], ["O", 0.933, 0.3793, 0.3403], ["O", 0.5717, 0.1564, 0.5079], ["O", 0.0248, 0.6969, 0.022], ["O", 0.3469, 0.1649, 0.1022], ["O", 0.3443, 0.9363, 0.0315], ["O", 0.03, 0.5001, 0.7989], ["O", 0.1727, 0.2886, 0.2129], ["O", 0.4705, 0.812, 0.6888], ["O", 0.3915, 0.5488, 0.8717], ["Ga", 0.2308, 0.4236, 0.1495], ["Ga", 0.6879, 0.646, 0.6262], ["O", 0.4188, 0.3929, 0.5474], ["N", 0.0353, 0.2259, 0.7512], ["Ti", 0.5452, 0.1346, 0.8155], ["N", 0.3655, 0.2344, 0.3617], ["Ga", 0.6561, 0.9548, 0.5823], ["O", 0.0788, 0.923, 0.8946], ["Ga", 0.2023, 0.2424, 0.7736], ["Ga", 0.7811, 0.0046, 0.9136], ["Ga", 0.2976, 0.3095, 0.4831], ["Ga", 0.5504, 0.3038, 0.5723], ["N", 0.5829, 0.6174, 0.2902], ["N", 0.7405, 0.8622, 0.3069], ["O", 0.813, 0.3602, 0.8435], ["O", 0.5653, 0.9011, 0.4675], ["O", 0.3807, 0.0677, 0.7932], ["Ga", 0.4165, 0.6595, 0.2828], ["N", 0.3415, 0.0083, 0.5216], ["Ti", 0.8918, 0.1168, 0.1276], ["O", 0.9989, 0.1549, 0.2427], ["Ga", 0.1731, 0.5504, 0.3919], ["Ga", 0.1649, 0.6517, 0.1064], ["Ti", 0.5547, 0.8948, 0.3114]]}, "run_times": ["r²SCAN and HSE06 on the channel's crystal in our DFT code (8 atoms): 227 s on 16 vCPUs (AMD EPYC).", "melt, quench and vibrations of the glass with PET-MAD, 6 runs (123 atoms): 2,205 to 3,035 s each on 4 vCPUs (AMD EPYC).", "r²SCAN relaxation of the glass in our DFT code, 6 runs (123 atoms): 176 to 887 s each on 16 vCPUs (AMD EPYC, Intel Xeon).", "levels of the glass in our DFT code, once with HSE06 and twice with dielectric-dependent PBE0, 6 runs (123 atoms): 501 to 968 s each on 16 vCPUs (AMD EPYC, Intel Xeon).", "melt and quench of the insulator on the channel with PET-MAD, 10 runs (250 atoms): 577 to 1,654 s each on 16 vCPUs (AMD EPYC, Intel Xeon).", "r²SCAN relaxation of the stack in our DFT code, 10 runs (250 atoms): 303 to 751 s each on 16 vCPUs (AMD EPYC, Intel Xeon)."]}